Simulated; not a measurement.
{"formula": "Y4IrSi3", "space_group": "Pmm2", "property": "Mössbauer parameters", "of": {"nucleus": "193Ir"}, "method": {"name": "r²SCAN", "program": "dft", "known_error": "These runs use the DFT code's usual PAW data, as the ground state did."}, "notes": ["The hyperfine field rests on the calculated magnetic order, leaves out its orbital and dipolar parts, which can be as large, and isn't given as a value. It has hardly been tested at this nucleus, and may be several times off.", "Spin–orbit coupling is left out, which can move the gradients at and beside Ir. In our tests it moved some heavy elements' by next to nothing, and Bi's in Bi₂Se₃ by over half.", "The gradients are those of the magnetic state, whose order, uneven filling of the orbitals or slight distortion can give a site a gradient or an asymmetry that the structure's symmetry forbids."], "caution": "The crystal's structure or ground state is in some doubt; see the notes after the results.", "values": {"sites": {"Ir": {"isomer_shift_mm_per_s": 1.67, "quadrupole_splitting_mm_per_s": -4.0, "Vzz_1e21_V_per_m2": -24.9, "asymmetry": 0.5, "Vzz_axis": "along c", "contact_hyperfine_field_T": null}}}, "structure": {"cell": {"a": 3.844, "b": 4.257, "c": 10.714}, "sites": [["Y", "1a", 0, 0, 0], ["Y", "1b", 0, 0.5, 0.4989], ["Y", "1c", 0.5, 0, 0.714], ["Y", "1d", 0.5, 0.5, 0.2189], ["Ir", "1a", 0, 0, 0.2824], ["Si", "1b", 0, 0.5, 0.7822], ["Si", "1c", 0.5, 0, 0.4262], ["Si", "1d", 0.5, 0.5, 0.925]], "relaxed_in": "r²SCAN", "starting_structure": "a calculated one from the Alexandria database"}, "ground_state": {"method": "r²SCAN", "program": "dft", "energy_above_hull_meV_per_atom": 43, "magnetic_order": "ferromagnetic", "kind_of_order_is_decided_in_this_method": false}, "notes_on_the_results": {"notes": ["The parameters are for atoms at rest. Velocities are for the γ ray of 73 keV. The splitting has the sign of eQVzz, for the ground level's tabulated quadrupole moment Q of +751 mb (Stone, IAEA, INDC(NDS)-0833, 2021).", "At Ir the calculation gives a contact hyperfine field of +3.2 T, counted as positive along the crystal's net spin moment.", "By Löwdin's projections in the DFT code, Ir's d orbitals hold 8.11 electrons, and dxy + dx²−y² − (dxz + dyz)/2 − dz² is +0.10, with z along the axis of Vzz. These counts move charge from anions to cations, so they compare only between sites with like neighbours, and to about 0.03 electron. A positive imbalance makes Vzz more positive, but uneven p orbitals, which aren't counted, often outweigh it.", "The isomer shift is against Ir metal, from the density at the nucleus by a straight line that is fitted to the measured shifts of 7 sites. So few sites make the known error itself unsure, and five of them are complex ions, which we calculated in salts of our own choice.", "The remaining notes are on the crystal's structure and ground state.", "The magnetic order is undecided, since the lowest states are too close to rank with confidence. DFT often gives a metal weak moments that the real one lacks, so this one's may not be real."]}, "run_times": {"this_property": ["r²SCAN single point with electric field gradients (8 atoms, 2,240 k-points, spin-polarised): 94 s on 16 vCPUs (Intel Xeon).", "r²SCAN single point with electric field gradients on a coarser k-mesh as a check (8 atoms, 1,056 k-points, spin-polarised): 6.7 min on 4 vCPUs (Intel Xeon).", "r²SCAN single point (8 atoms, 528 k-points, spin-polarised): 38 s on 16 vCPUs (AMD EPYC).", "Together these used 62 vCPU-minutes."]}}